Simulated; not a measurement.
{"formula": "C3H7N3O3S", "space_group": "P2_1/c", "property": "Bader charges", "method": {"name": "r²SCAN+rVV10, with Bader's analysis of the density", "program": "our DFT code", "known_error": "In our tests on over 100 crystals, our DFT code's and VASP's mean charges of an element differed by 0.01 e in the median, and by about 0.3 e at most, in perchlorates, where our DFT code's match a calculation with all the electrons."}, "notes": ["Sites are numbered by element in the order of the structure's list, and are given only where an element's atoms differ by 0.05 e or more.", "A Bader charge is not an oxidation state: in a salt it's usually smaller, and in an alloy it also counts how the atoms share the space.", "Our own script averages the atoms' charges, and gives any maximum of the density on a bond between two like atoms of a non-metal or metalloid to those atoms.", "The remaining notes are on the crystal's structure and ground state.", "In a crystal of molecules, the gap in r²SCAN+rVV10 was typically 35 to 45% narrower than by G₀W₀ in our tests."], "values": {"mean_charges_e": {"C": 0.66, "H": 0.27, "O": -1.42, "N": -0.99, "S": 3.36}, "charges_of_unlike_sites_e": {"C1": 1.09, "C2": 1.12, "C3": -0.22, "H1": 0.2, "H2": 0.26, "H3": 0.1, "H4": 0.57, "H5": 0.58, "H6": 0.09, "H7": 0.09, "N1": -0.9, "N2": -0.7, "N3": -1.37}, "mean_basin_volumes_Å3": {"C": 9.5, "H": 4.4, "O": 17.2, "N": 14.5, "S": 5.1}}, "structure": {"cell": {"a": 5.431, "b": 7.116, "c": 16.61, "beta": 94.6}, "sites": [["C", "4e", 0.0195, 0.2423, 0.4677], ["C", "4e", 0.0544, 0.1804, 0.3417], ["C", "4e", 0.3667, 0.6083, 0.37], ["H", "4e", 0.0614, 0.2445, 0.5322], ["H", "4e", 0.1209, 0.133, 0.2856], ["H", "4e", 0.1808, 0.6582, 0.3777], ["H", "4e", 0.2637, 0.6654, 0.6966], ["H", "4e", 0.3198, 0.0707, 0.4292], ["H", "4e", 0.366, 0.5165, 0.3174], ["H", "4e", 0.448, 0.5372, 0.4237], ["O", "4e", 0.2031, 0.2355, 0.1649], ["O", "4e", 0.4261, 0.5963, 0.7818], ["O", "4e", 0.4387, 0.0778, 0.5758], ["N", "4e", 0.1409, 0.7135, 0.65], ["N", "4e", 0.1672, 0.6727, 0.5714], ["N", "4e", 0.1603, 0.1507, 0.4159], ["S", "4e", 0.4474, 0.1955, 0.6488]], "relaxed_in": "r²SCAN+rVV10", "starting_structure": "a measured one from the Crystallography Open Database"}, "ground_state": {"method": "r²SCAN+rVV10", "program": "our DFT code", "energy_above_hull_meV_per_atom": 194, "magnetic_order": "none"}, "notes_on_the_results": {"notes": ["The remaining notes are on the crystal's structure and ground state.", "Its volume ends 6% smaller than in the measured structure from which it began. The calculation leaves out thermal and zero-point expansion.", "Another structure of this formula, a measured one (COD 7207139) in space group P2_1/c too, made of separate C₃H₃O₃N₂S and NH₄ groups, lies 26 meV per atom below the crystal."]}, "run_times": {"this_property": ["Our DFT code, r²SCAN+rVV10 single point with Bader charges (68 atoms, 72 k-points): 32 s on 16 vCPUs (AMD EPYC)."]}}